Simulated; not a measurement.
{"formula": "NiAu7Zn4", "space_group": "P-1", "property": "relaxed structure and formation energy", "method": {"name": "r²SCAN", "program": "dft", "known_error": "On alloys and other crystals with few anions or none in our tests, it missed measured formation enthalpies by 0.05 eV per atom and volumes by 1.5% on average. Its competing phases and elements may have used any of our builds. Put on one zero, their energies agreed within 0.13 meV per atom in nine of ten, but about one magnetic run in fifty ended in another state."}, "notes": ["A learned potential took the relaxation's first steps, and DFT finished it. No distortion of lower symmetry was looked for, except any that an order of spins or orbitals brings, so the crystal may be unstable against one.", "The values with spin–orbit coupling rest on a further run, with no atom moved. All the others leave it out.", "The hull is built from a list of measured and predicted phases of these elements, in the same method. Most of those were relaxed by a learned potential and then loosely by DFT, which in a few left the potential's cell as it was.", "In our tests the cohesive energies of 22 transition metals missed by 0.4 eV per atom on average, and a compound carries its elements' errors in proportion.", "The states at the Fermi level are averaged over about 0.1 eV.", "A label such as Au1 counts that element's sites, in the structure's order.", "The formation energy is relative to ferromagnetic fcc Ni, fcc Au and hcp Zn.", "Our list of phases has no other structure of this formula, so none was compared."], "structure": {"cell": {"a": 5.118, "b": 5.506, "c": 7.657, "alpha": 70.76, "beta": 71.34, "gamma": 82.84}, "sites": [["Ni", "1a", 0, 0, 0], ["Au", "1c", 0, 0.5, 0], ["Au", "2i", 0.1068, 0.867, 0.3292], ["Au", "2i", 0.3507, 0.7748, 0.6281], ["Au", "2i", 0.4859, 0.768, 0.9688], ["Zn", "2i", 0.1647, 0.395, 0.3175], ["Zn", "2i", 0.3492, 0.2636, 0.7157]], "relaxed_in": "r²SCAN", "before_relaxation": {"source": "a calculated one from the Alexandria database", "space_group": "P-1", "cell": {"a": 5.151, "b": 5.577, "c": 7.685, "alpha": 74.29, "beta": 70.48, "gamma": 84.49}, "sites": [["Ni", "1a", 0, 0, 0], ["Au", "1c", 0, 0.5, 0], ["Au", "2i", 0.1121, 0.8755, 0.3301], ["Au", "2i", 0.3533, 0.779, 0.632], ["Au", "2i", 0.4907, 0.7637, 0.9733], ["Zn", "2i", 0.1595, 0.4001, 0.3231], ["Zn", "2i", 0.3441, 0.2707, 0.7142]]}}, "values": {"formation_energy_eV_per_atom": -0.127, "energy_above_hull_meV_per_atom": 54, "cohesive_energy_eV_per_atom": 3.0, "band_gap_eV": 0.0, "states_at_fermi_level_per_eV_per_atom": 0.28, "unenhanced_sommerfeld_coefficient_mJ_per_K2_per_mol_of_atoms": 0.67, "density_g_per_cm3": 14.62, "volume_Å3_per_atom": 16.08, "magnetic_order": "none", "formation_energy_with_spin_orbit_eV_per_atom": -0.135, "band_gap_with_spin_orbit_eV": 0.0, "states_at_fermi_level_with_spin_orbit_per_eV_per_atom": 0.29, "dimensions_of_bonding": 3, "is_polar": false, "nearest_neighbours_Å": {"Ni–Zn": 2.47, "Ni–Au": 2.6, "Au–Zn": 2.61}, "neighbours": {"Ni": "2 Zn at 2.47 Å and 8 Au (6 at 2.60 to 2.75 and 2 at 3.17 Å)", "Au1": "4 Zn (2 at 2.69 and 2 at 2.90 Å), 2 Ni at 2.75 Å and 6 Au (2 at 2.86, 2 at 2.89 and 2 at 2.95 Å) [distorted cuboctahedron]", "Au2": "1 Ni at 2.60 Å, 5 Zn at 2.61 to 2.93 Å and 5 Au at 2.82 to 3.24 Å", "Au3": "5 Zn at 2.65 to 2.98 Å and 5 Au at 2.82 to 2.89 Å", "Au4": "2 Ni at 2.63 and 3.17 Å, 4 Zn at 2.68 to 2.93 Å and 7 Au at 2.78 to 3.00 Å", "Zn1": "8 Au at 2.61 to 2.93 Å and 4 Zn at 3.07 to 3.31 Å", "Zn2": "1 Ni at 2.47 Å, 8 Au at 2.65 to 2.98 Å and 2 Zn at 3.07 and 3.20 Å"}, "lowest_mixture_of_other_formulas": [{"formula": "Au3Zn", "space_group": "Cmce", "share_of_atoms": 0.5, "formation_energy_eV_per_atom": -0.149, "structure_is_from": "the Materials Project"}, {"formula": "Au5Zn3", "space_group": "Ibam", "share_of_atoms": 0.333, "formation_energy_eV_per_atom": -0.192, "structure_is_from": "the Materials Project"}, {"formula": "NiZn", "space_group": "P4/mmm", "share_of_atoms": 0.167, "formation_energy_eV_per_atom": -0.254, "structure_is_from": "the Materials Project"}], "energy_above_that_mixture_meV_per_atom": 54}, "notes_on_the_results": {"notes": ["No lower state came from starting with parallel or opposed spins."]}, "run_times": {"relaxation_and_ground_state": ["The learned potential PET-OMat, first guess at the structure, which DFT may not use (12 atoms): 14 s on 4 vCPUs (Intel Xeon).", "r²SCAN single point (12 atoms, 48 k-points, spin-polarised): 32 s on 4 vCPUs (Intel Xeon).", "r²SCAN single point, 15 runs: from 10 s (12 atoms, 210 k-points, light settings) to 74 s (24 atoms, 105 k-points, spin-polarised, light settings) on 16 vCPUs (Intel Xeon), summing to 8.7 min.", "r²SCAN relaxation, 2 runs (12 atoms, 7 steps): 59 s (216 k-points) and 89 s (480 k-points) on 16 vCPUs (Intel Xeon).", "r²SCAN single point with band energies (12 atoms, 270 k-points, bands at 665 k-points): 45 s on 16 vCPUs (Intel Xeon).", "r²SCAN single point with density of states (12 atoms, 112 k-points, 896-point k-mesh for the density of states): 14 s on 16 vCPUs (Intel Xeon).", "r²SCAN+SOC single point with density of states (12 atoms, 112 k-points, 896-point k-mesh for the density of states): 2.2 min on 16 vCPUs (Intel Xeon).", "Together these used 3.9 vCPU-hours."]}}